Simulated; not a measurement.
{"formula": "Ag2CuBrCl3", "space_group": "R-3m", "property": "Bader charges", "method": {"name": "r²SCAN+U (U = 3 eV on Cu), with Bader's analysis of the density", "program": "our DFT code", "known_error": "In our tests on over 100 crystals, our DFT code's and VASP's mean charges of an element differed by 0.01 e in the median, and by about 0.3 e at most, in perchlorates, where our DFT code's match a calculation with all the electrons."}, "notes": ["A Bader charge is not an oxidation state: in a salt it's usually smaller, and in an alloy it also counts how the atoms share the space.", "Our own script averages the atoms' charges, and gives any maximum of the density on a bond between two like atoms of a non-metal or metalloid to those atoms.", "Electrons between the atoms, as in an electride, count as an atom's unless the density has a maximum there.", "The remaining notes are on the crystal's structure and ground state.", "r²SCAN+U can choose the wrong magnetic order, or give one to a crystal that really has none."], "caution": "The crystal's structure or ground state is in some doubt; see the notes after the results.", "structure": {"cell": {"a": 7.667, "c": 18.823}, "sites": [["Ag", "3a", 0, 0, 0], ["Ag", "9d", 0.5, 0, 0.5], ["Cu", "6c", 0, 0, 0.385], ["Br", "6c", 0, 0, 0.2541], ["Cl", "18h", 0.1658, 0.8342, 0.5828]], "relaxed_in": "r²SCAN+U (U = 3 eV on Cu)", "starting_structure": "a calculated one from the Alexandria database"}, "values": {"mean_charges_e": {"Ag": 0.67, "Cu": 0.75, "Br": -0.4, "Cl": -0.57}, "mean_basin_volumes_Å3": {"Ag": 18.2, "Cu": 14.7, "Br": 30.1, "Cl": 26.2}}, "ground_state": {"method": "r²SCAN+U", "program": "our DFT code", "energy_above_hull_meV_per_atom": 50, "magnetic_order": "ferromagnetic"}, "notes_on_the_results": {"notes": ["The remaining notes are on the crystal's structure and ground state.", "The crystal comes out as a metal with its U, which suits insulators: a U favours moments, and an order of charges or orbitals that would open a gap can be missed."]}, "run_times": {"this_property": ["Our DFT code, r²SCAN+U single point with Bader charges (14 atoms, 7×7×7 k-mesh, spin-polarised): 69 s on 16 vCPUs (Intel Xeon)."]}}